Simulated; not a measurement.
{"formula": "Ba5La3S8", "space_group": "R-3m", "property": "relaxed structure and formation energy", "method": {"name": "r²SCAN+rVV10", "program": "dft"}, "notes": ["A learned potential took the relaxation's first steps, and DFT finished it. No distortion of lower symmetry was looked for, except any that an order of spins or orbitals brings, so the crystal may be unstable against one.", "The hull is built from a list of measured and predicted phases of these elements, in the same method. Most of those were relaxed by a learned potential and then loosely by DFT, which in a few left the potential's cell as it was.", "The states at the Fermi level are averaged over about 0.1 eV.", "A label such as Ba1 counts that element's sites, in the structure's order.", "The formation energy is relative to bcc Ba, double hcp La and orthorhombic S₈.", "Our list of phases has no other structure of this formula, so none was compared."], "values": {"formation_energy_eV_per_atom": -2.422, "energy_above_hull_meV_per_atom": 33, "cohesive_energy_eV_per_atom": 5.45, "band_gap_eV": 0.0, "states_at_fermi_level_per_eV_per_atom": 0.36, "unenhanced_sommerfeld_coefficient_mJ_per_K2_per_mol_of_atoms": 0.86, "density_g_per_cm3": 4.83, "volume_Å3_per_atom": 29.25, "magnetic_order": "none", "dimensions_of_bonding": 3, "is_polar": false, "nearest_neighbours_Å": {"La–S": 2.97, "Ba–S": 3.08}, "neighbours": {"Ba1": "6 S at 3.08 Å [BaS₆ octahedron, angles 86 to 94°]", "Ba2": "6 S at 3.09 Å [BaS₆ octahedron, angles 85 to 95°]", "Ba3": "6 S (2 at 3.18 and 4 at 3.20 Å) [BaS₆ octahedron, angles 86 to 94°]", "La": "6 S (4 at 2.97 and 2 at 2.98 Å) [LaS₆ octahedron, angles 86 to 94°]", "S1": "3 La at 2.98 Å and 3 Ba at 3.18 Å", "S2": "2 La at 2.97 Å and 4 Ba (1 at 3.08, 1 at 3.09 and 2 at 3.20 Å)"}, "lowest_mixture_of_other_formulas": [{"formula": "BaS", "space_group": "Fm-3m", "share_of_atoms": 0.625, "formation_energy_eV_per_atom": -2.448, "structure_is_from": "the Materials Project"}, {"formula": "LaS", "space_group": "Fm-3m", "share_of_atoms": 0.375, "formation_energy_eV_per_atom": -2.466, "structure_is_from": "the Materials Project"}], "energy_above_that_mixture_meV_per_atom": 33}, "structure": {"cell": {"a": 8.675, "c": 21.542}, "sites": [["Ba", "3a", 0, 0, 0], ["Ba", "3b", 0, 0, 0.5], ["Ba", "9d", 0.5, 0, 0.5], ["La", "9e", 0.5, 0, 0], ["S", "6c", 0, 0, 0.258], ["S", "18h", 0.1603, 0.8397, 0.5896]], "relaxed_in": "r²SCAN+rVV10", "before_relaxation": {"source": "a calculated one from the Alexandria database", "space_group": "R-3m", "cell": {"a": 8.737, "c": 21.691}, "sites": [["Ba", "3a", 0, 0, 0], ["Ba", "3b", 0, 0, 0.5], ["Ba", "9d", 0.5, 0, 0.5], ["La", "9e", 0.5, 0, 0], ["S", "6c", 0, 0, 0.2589], ["S", "18h", 0.1596, 0.8404, 0.5903]]}}, "notes_on_the_results": {"notes": ["Through their 6 S, Ba1 and Ba2 each share edges with 6 Ba and 6 La, and corners with 6 Ba (Ba–S–Ba 174°). Through its 6 S, Ba3 shares edges with 8 Ba and 4 La, and corners with 6 La. Through its 6 S, La shares edges with 8 Ba and 4 La, and corners with 6 Ba.", "The relaxed crystal is itself among the listed phases, one from Alexandria.", "No lower state came from starting with parallel or opposed spins."], "on_the_method": {"known_error": "On compounds with a large volume per atom in our tests, it missed measured formation enthalpies by 0.06 eV per atom and volumes by 1.7% on average. Its competing phases and elements may have used any of our builds. Put on one zero, their energies agreed within 0.13 meV per atom in nine of ten, but about one magnetic run in fifty ended in another state."}}, "run_times": {"relaxation_and_ground_state": ["The learned potential PET-MAD, first guess at the structure, which DFT may not use (16 atoms): 12 s on 4 vCPUs (Intel Xeon).", "r²SCAN+rVV10 single point, 2 runs (16 atoms): 11 s (4×4×4 k-mesh, light settings) and 17 s (3×3×3 k-mesh, spin-polarised) on 4 vCPUs (AMD EPYC).", "r²SCAN+rVV10 single point, 7 runs: from 8 s (16 atoms, 4×4×4 k-mesh, spin-polarised, light settings) to 24 s (32 atoms, 32 k-points, spin-polarised, light settings) on 16 vCPUs (AMD EPYC), summing to 1.7 min.", "r²SCAN+rVV10 relaxation (16 atoms, 108 k-points, 4 steps): 13 s on 16 vCPUs (AMD EPYC).", "r²SCAN+rVV10 single point with band energies (16 atoms, 100 k-points, bands at 65 k-points): 17 s on 16 vCPUs (AMD EPYC).", "Together these used 38 vCPU-minutes."]}}